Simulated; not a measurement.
{"formula": "AcMnTeO6", "space_group": "Cc", "property": "magnetic ground state among collinear orders", "method": {"name": "r²SCAN+U (U = 1.7 eV on Mn)", "program": "dft", "known_error": "On oxides and halides with a U in our tests, it told rightly whether a magnet has a net moment or is an antiferromagnet in 158 of 184, missed measured ordered moments by 0.3 μB on average, and gave an order to 10 of 11 that really have none."}, "notes": ["The moments are spins alone, and a site's is that within a sphere whose radius is about 0.4 of its atom's shortest bond.", "A label such as O1 counts that element's sites, in the structure's order.", "The values with spin–orbit coupling rest on a further run, with no atom moved and the spins started along c. All the others leave it out.", "In our tests on oxides, the gap in r²SCAN with a U missed measured ones by 0.5 eV on average, and was about as often too wide as too narrow."], "caution": "Some of these results are doubtful; see the notes after them.", "values": {"magnetic_order": "ferromagnetic", "kind_of_order_is_decided_in_this_method": false, "net_moment_μB_per_formula_unit": 4.0, "magnetisation_T": 0.36, "site_moments_μB": {"Mn": 3.36, "O1": 0.05, "O4": 0.05}, "with_spin_orbit": {"sizes_of_spin_moments_μB": {"Mn": 3.36}, "net_spin_moment_μB_per_formula_unit": 4.0}, "without_it_on_the_same_k_points": {"sizes_of_spin_moments_μB": {"Mn": 3.36}, "net_spin_moment_μB_per_formula_unit": 4.0}, "list_of_orders": [{"order": "parallel spins", "energy_meV_per_magnetic_atom": 0}, {"order": "spins opposed in none of the Mn–Mn pairs at 5.17 Å, half at 6.12 Å and half at 6.17 Å", "energy_meV_per_magnetic_atom": 0.2}, {"order": "spins opposed in none of the Mn–Mn pairs at 5.17 Å, all at 6.12 Å and all at 6.17 Å", "energy_meV_per_magnetic_atom": 0.5}, {"order": "spins opposed in all of the Mn–Mn pairs at 5.17 Å, half at 6.12 Å and all at 6.17 Å", "energy_meV_per_magnetic_atom": 1.4}]}, "structure": {"cell": {"a": 5.166, "b": 9.216, "c": 10.743, "beta": 91.03}, "sites": [["Mn", "4a", 0, 0.1645, 0], ["Ac", "4a", 0.0026, 0.4982, 0.7503], ["Te", "4a", 0.4969, 0.3325, 0.9994], ["O", "4a", 0.1126, 0.0232, 0.3869], ["O", "4a", 0.1756, 0.316, 0.4051], ["O", "4a", 0.183, 0.3046, 0.8993], ["O", "4a", 0.2864, 0.1798, 0.6096], ["O", "4a", 0.3098, 0.1918, 0.1009], ["O", "4a", 0.3677, 0.4959, 0.0938]], "relaxed_in": "r²SCAN+U (U = 1.7 eV on Mn)", "starting_structure": "a guess, made by putting other elements into another crystal's structure, and relaxing or resizing it with learned potentials"}, "ground_state": {"method": "r²SCAN+U", "program": "dft", "energy_above_hull_meV_per_atom": 0}, "notes_on_the_results": {"notes": ["By their coarse meshes of k-points, the list's energies can be several meV off.", "The magnetic order is undecided, since the lowest states are too close to rank with confidence. One of them has opposed spins and no net moment, and the values are for another.", "This is the lowest state found from 12 collinear starts. The list's distances and energies, per Mn, are from rougher runs with fewer k-points, on the structure relaxed from parallel spins. With the full k-points, and relaxed only where that promised a gain, the best other state lies 0.2 meV per Mn higher. In the rougher runs, an opposed order at +1.8 meV per Mn has a gap in r²SCAN+U that is 0.22 eV wider than parallel spins'. The list leaves out further states, from +1.5 up.", "The electrons with a U may settle in several states, and this is the lowest that a search found in this cell."]}}